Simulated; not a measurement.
{"formula": "CsBe2SbCl8", "space_group": "R-3", "property": "spin–orbit splittings at the band edges", "method": {"name": "r²SCAN with spin–orbit coupling", "program": "dft", "known_error": "In our tests on 11 semiconductors with no atom heavier than tellurium, r²SCAN's split-off energies were typically 5% under the measured ones (in Carrier and Wei, arXiv:cond-mat/0403409), while its gaps are usually too narrow, and its spin splittings have had only one test against measurement (Sakano et al., arXiv:1205.3005)."}, "notes": ["The bands, and so the gap, were made self-consistent with spin–orbit coupling, with no atom moved.", "The crystal has an inversion, which with time reversal keeps every level twofold, so no band's spins are split.", "Coordinates of k are in the reciprocal axes of the conventional cell.", "The remaining notes are on the crystal's structure and ground state.", "The gap of a halide in r²SCAN+rVV10 is typically 25 to 35% too narrow, by our tests.", "With spin–orbit coupling a gap in r²SCAN+rVV10 is usually too narrow, so it needn't be nearer the real one than the gap without."], "caution": "The crystal's structure or ground state is in some doubt; see the notes after the results.", "structure": {"cell": {"a": 6.169, "c": 27.518}, "sites": [["Cs", "3a", 0, 0, 0], ["Be", "6c", 0, 0, 0.2495], ["Sb", "3b", 0, 0, 0.5], ["Cl", "6c", 0, 0, 0.3198], ["Cl", "18f", 0.0113, 0.3202, 0.7766]], "relaxed_in": "r²SCAN+rVV10", "starting_structure": "a calculated one from the Alexandria database"}, "values": {"r²SCAN_gap_without_the_coupling_eV": 3.64, "r²SCAN_gap_with_the_coupling_eV": 3.32, "valence_top_at": "near k = (0.06, 0.23, 0.33)", "conduction_bottom_at": "zone-boundary point k = (0, 0, 1.5)", "valence_spin_splitting_meV": 0, "valence_spin_splitting_coefficient_α_eV_Å": 0, "conduction_spin_splitting_meV": 0, "conduction_spin_splitting_coefficient_α_eV_Å": 0}, "ground_state": {"method": "r²SCAN+rVV10", "program": "dft", "energy_above_hull_meV_per_atom": 47, "magnetic_order": "none"}, "notes_on_the_results": {"notes": ["Without the coupling, the conduction edge at the zone-boundary point k = (0.5, 0, 0.5) has three levels within 336 meV. With it, the second pair of levels there lies 558 meV higher than the first, and the third 739 meV higher. The closest fit to one threefold level has a split-off energy of 584 meV. That doesn't count as a value, since levels so far apart may be unrelated, and fit by chance.", "Without the coupling, the valence edge isn't a threefold level that lies clear of the other bands, so it gets no split-off energy.", "The remaining notes are on the crystal's structure and ground state.", "The crystal's relaxation moved far from the starting structure."]}, "run_times": {"this_property": ["r²SCAN single point, 2 runs (12 atoms): 7 s (32 k-points) and 20 s (196 k-points) on 4 vCPUs (Intel Xeon).", "r²SCAN single point with band energies, 3 runs (12 atoms, 32 k-points): from 17 s (bands at 38 k-points) to 20 s (bands at 30 k-points) on 4 vCPUs (Intel Xeon), summing to 57 s.", "r²SCAN+SOC single point with band energies (12 atoms, 32 k-points, with a search for the band edges over many further k-points): 6 s on 16 vCPUs (AMD EPYC).", "Together these used 7.2 vCPU-minutes."]}}